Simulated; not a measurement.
{"formula": "SrTiO3", "space_group": "P6_3/mmc", "property": "infrared spectrum", "method": {"name": "r²SCAN, from the harmonic vibrations at Γ and the Born charges", "program": "dft", "known_error": "In our tests of r²SCAN on 200 measured infrared and Raman lines of 41 crystals, half of the frequencies were within 1.6% and nine in ten within 7%, soft ones worst, but no intensity was compared with a measurement."}, "notes": ["By symmetry, the optical modes are 5A1g + 6E1g + 8E2g, seen in Raman spectra alone; 6A2u + 8E1u, seen in infrared spectra alone; and A1u + 2A2g + 6B1g + 2B1u + B2g + 6B2u + 7E2u, seen in neither.", "Only a few kinds of bond are examined in naming a mode's motion, so it may also stretch others.", "The lines are at their harmonic, transverse frequencies, and a negative one is imaginary. Stability away from Γ wasn't calculated. Intensities are areas, averaged over directions and for a mole of the formula as it's written. A relative one has the largest as 100, and is null where symmetry forbids the line. Brackets give the direction of the field that is absorbed. Only the main shares of the kinetic energy are given.", "The remaining notes are on the crystal's structure and ground state.", "The gap in r²SCAN is typically 20 to 30% too narrow, by our tests."], "caution": "Some of these results are doubtful; see the notes after them.", "structure": {"cell": {"a": 5.576, "c": 13.743}, "sites": [["Sr", "2b", 0, 0, 0.25], ["Sr", "4f", "1/3", "2/3", 0.1037], ["Ti", "2a", 0, 0, 0], ["Ti", "4f", "1/3", "2/3", 0.6532], ["O", "6h", 0.5112, 0.0224, 0.25], ["O", "12k", 0.1644, 0.3288, 0.582]], "relaxed_in": "r²SCAN", "starting_structure": "a calculated one from the Materials Project"}, "values": {"infrared_active_lines": 14, "strongest_line_cm-1": null, "as_calculated_for_the_unstable_structure": {"strongest_line_cm-1": 239, "its_intensity_km_per_mol": 2416, "total_intensity_km_per_mol": 9100, "highest_polar_longitudinal_frequency_cm-1": 828, "lines": [{"frequency_cm-1": -93, "symmetry": "A2g", "relative_intensity": null, "raman_active": false, "kinetic_energy": "O 100%"}, {"frequency_cm-1": -91, "symmetry": "E1g", "relative_intensity": null, "raman_active": true, "kinetic_energy": "O 99%"}, {"frequency_cm-1": -50, "symmetry": "E2u", "relative_intensity": null, "raman_active": false, "kinetic_energy": "Ti 51%, Sr 33%, O 16%"}, {"frequency_cm-1": 26, "symmetry": "E2g", "relative_intensity": null, "raman_active": true, "kinetic_energy": "O 76%, Sr 17%"}, {"frequency_cm-1": 72, "symmetry": "B2g", "relative_intensity": null, "raman_active": false, "kinetic_energy": "O 100%"}, {"frequency_cm-1": 79, "symmetry": "B1g", "relative_intensity": null, "raman_active": false, "kinetic_energy": "Sr 96%"}, {"frequency_cm-1": 81, "symmetry": "E2u", "relative_intensity": null, "raman_active": false, "kinetic_energy": "O 85%"}, {"frequency_cm-1": 86, "symmetry": "A2u (∥ c)", "relative_intensity": 79, "raman_active": false, "kinetic_energy": "O 71%, Sr 26%"}, {"frequency_cm-1": 91, "symmetry": "E2g", "relative_intensity": null, "raman_active": true, "kinetic_energy": "Sr 78%, O 21%"}, {"frequency_cm-1": 100, "symmetry": "B1u", "relative_intensity": null, "raman_active": false, "kinetic_energy": "O 100%"}, {"frequency_cm-1": 104, "symmetry": "A2u (∥ c)", "relative_intensity": 3, "raman_active": false, "kinetic_energy": "Sr 84%, Ti 16%"}, {"frequency_cm-1": 106, "symmetry": "A1g", "relative_intensity": null, "raman_active": true, "kinetic_energy": "Sr 98%"}, {"frequency_cm-1": 108, "symmetry": "E1g", "relative_intensity": null, "raman_active": true, "kinetic_energy": "Sr 91%"}, {"frequency_cm-1": 109, "symmetry": "B2u", "relative_intensity": null, "raman_active": false, "kinetic_energy": "Sr 99%"}, {"frequency_cm-1": 112, "symmetry": "E1u (⊥ c)", "relative_intensity": 57, "raman_active": false, "kinetic_energy": "O 51%, Sr 45%"}, {"frequency_cm-1": 119, "symmetry": "E1u (⊥ c)", "relative_intensity": 11, "raman_active": false, "kinetic_energy": "Sr 91%"}, {"frequency_cm-1": 125, "symmetry": "B1g", "relative_intensity": null, "raman_active": false, "kinetic_energy": "Sr 99%"}, {"frequency_cm-1": 129, "symmetry": "E2g", "relative_intensity": null, "raman_active": true, "kinetic_energy": "Sr 97%"}, {"frequency_cm-1": 143, "symmetry": "A2u (∥ c)", "relative_intensity": 31, "raman_active": false, "kinetic_energy": "Ti 57%, Sr 40%"}, {"frequency_cm-1": 154, "symmetry": "E2u", "relative_intensity": null, "raman_active": false, "kinetic_energy": "Sr 62%, Ti 37%"}, {"frequency_cm-1": 181, "symmetry": "A2g", "relative_intensity": null, "raman_active": false, "kinetic_energy": "O 100%"}, {"frequency_cm-1": 186, "symmetry": "A1u", "relative_intensity": null, "raman_active": false, "kinetic_energy": "O 100%"}, {"frequency_cm-1": 188, "symmetry": "E1u (⊥ c)", "relative_intensity": 0, "raman_active": false, "kinetic_energy": "O 94%"}, {"frequency_cm-1": 202, "symmetry": "E2g", "relative_intensity": null, "raman_active": true, "kinetic_energy": "O 77%, Ti 17%"}, {"frequency_cm-1": 210, "symmetry": "B1u", "relative_intensity": null, "raman_active": false, "kinetic_energy": "O 100%"}, {"frequency_cm-1": 212, "symmetry": "B1g", "relative_intensity": null, "raman_active": false, "kinetic_energy": "Ti 67%, O 32%"}, {"frequency_cm-1": 232, "symmetry": "B2u", "relative_intensity": null, "raman_active": false, "kinetic_energy": "Ti 53%, O 47%"}, {"frequency_cm-1": 237, "symmetry": "E1g", "relative_intensity": null, "raman_active": true, "kinetic_energy": "Ti 85%", "motion": "stretches Ti–O"}, {"frequency_cm-1": 239, "symmetry": "E1u (⊥ c)", "relative_intensity": 100, "raman_active": false, "kinetic_energy": "Ti 72%, O 17%", "motion": "stretches Ti–O"}, {"frequency_cm-1": 277, "symmetry": "E2u", "relative_intensity": null, "raman_active": false, "kinetic_energy": "O 97%"}, {"frequency_cm-1": 305, "symmetry": "E1u (⊥ c)", "relative_intensity": 0, "raman_active": false, "kinetic_energy": "O 92%"}, {"frequency_cm-1": 362, "symmetry": "A2u (∥ c)", "relative_intensity": 2, "raman_active": false, "kinetic_energy": "Ti 67%, O 32%"}, {"frequency_cm-1": 363, "symmetry": "E2u", "relative_intensity": null, "raman_active": false, "kinetic_energy": "Ti 74%, O 26%", "motion": "stretches Ti–O"}, {"frequency_cm-1": 373, "symmetry": "E1g", "relative_intensity": null, "raman_active": true, "kinetic_energy": "O 99%"}, {"frequency_cm-1": 385, "symmetry": "E2g", "relative_intensity": null, "raman_active": true, "kinetic_energy": "O 99%"}, {"frequency_cm-1": 386, "symmetry": "A1g", "relative_intensity": null, "raman_active": true, "kinetic_energy": "O 72%, Ti 28%"}, {"frequency_cm-1": 410, "symmetry": "E2g", "relative_intensity": null, "raman_active": true, "kinetic_energy": "Ti 68%, O 30%", "motion": "stretches Ti–O"}, {"frequency_cm-1": 426, "symmetry": "B1g", "relative_intensity": null, "raman_active": false, "kinetic_energy": "O 94%"}, {"frequency_cm-1": 439, "symmetry": "E2u", "relative_intensity": null, "raman_active": false, "kinetic_energy": "O 79%, Ti 21%"}, {"frequency_cm-1": 441, "symmetry": "E1g", "relative_intensity": null, "raman_active": true, "kinetic_energy": "O 94%"}, {"frequency_cm-1": 456, "symmetry": "E1u (⊥ c)", "relative_intensity": 2, "raman_active": false, "kinetic_energy": "Ti 68%, O 31%"}, {"frequency_cm-1": 464, "symmetry": "B2u", "relative_intensity": null, "raman_active": false, "kinetic_energy": "O 70%, Ti 30%"}, {"frequency_cm-1": 478, "symmetry": "B2u", "relative_intensity": null, "raman_active": false, "kinetic_energy": "Ti 93%"}, {"frequency_cm-1": 478, "symmetry": "E1u (⊥ c)", "relative_intensity": 9, "raman_active": false, "kinetic_energy": "O 89%", "motion": "stretches Ti–O"}, {"frequency_cm-1": 481, "symmetry": "E2g", "relative_intensity": null, "raman_active": true, "kinetic_energy": "O 95%", "motion": "stretches Ti–O"}, {"frequency_cm-1": 485, "symmetry": "A1g", "relative_intensity": null, "raman_active": true, "kinetic_energy": "Ti 58%, O 40%"}, {"frequency_cm-1": 506, "symmetry": "A2u (∥ c)", "relative_intensity": 12, "raman_active": false, "kinetic_energy": "O 74%, Ti 25%", "motion": "stretches Ti–O"}, {"frequency_cm-1": 534, "symmetry": "E1g", "relative_intensity": null, "raman_active": true, "kinetic_energy": "O 99%", "motion": "stretches Ti–O"}, {"frequency_cm-1": 536, "symmetry": "E2g", "relative_intensity": null, "raman_active": true, "kinetic_energy": "O 100%", "motion": "stretches Ti–O"}, {"frequency_cm-1": 554, "symmetry": "E2u", "relative_intensity": null, "raman_active": false, "kinetic_energy": "O 96%", "motion": "stretches Ti–O"}, {"frequency_cm-1": 555, "symmetry": "E1u (⊥ c)", "relative_intensity": 61, "raman_active": false, "kinetic_energy": "O 94%", "motion": "stretches Ti–O"}, {"frequency_cm-1": 632, "symmetry": "A1g", "relative_intensity": null, "raman_active": true, "kinetic_energy": "O 92%", "motion": "stretches Ti–O"}, {"frequency_cm-1": 633, "symmetry": "B2u", "relative_intensity": null, "raman_active": false, "kinetic_energy": "O 90%", "motion": "stretches Ti–O"}, {"frequency_cm-1": 654, "symmetry": "B1g", "relative_intensity": null, "raman_active": false, "kinetic_energy": "O 77%, Ti 21%", "motion": "stretches Ti–O"}, {"frequency_cm-1": 746, "symmetry": "A2u (∥ c)", "relative_intensity": 10, "raman_active": false, "kinetic_energy": "O 94%", "motion": "stretches Ti–O"}, {"frequency_cm-1": 837, "symmetry": "B2u", "relative_intensity": null, "raman_active": false, "kinetic_energy": "O 86%", "motion": "stretches Ti–O"}, {"frequency_cm-1": 861, "symmetry": "B1g", "relative_intensity": null, "raman_active": false, "kinetic_energy": "O 96%", "motion": "stretches Ti–O"}, {"frequency_cm-1": 869, "symmetry": "A1g", "relative_intensity": null, "raman_active": true, "kinetic_energy": "O 95%", "motion": "stretches Ti–O"}]}}, "ground_state": {"method": "r²SCAN", "program": "dft", "energy_above_hull_meV_per_atom": 47, "magnetic_order": "none"}, "notes_on_the_results": {"notes": ["No line or strength counts as a value, since the structure is unstable.", "The Born charges, as means over directions and each element's atoms, are 2.60 for Sr, 6.37 for Ti and −2.99 for O. A line's dipole needn't follow from the mean Born charges, since their principal values run from −5.85 to −1.76 for O.", "An imaginary frequency means that in r²SCAN the crystal would distort along that vibration. Moving the atoms along the vibration at 93i cm⁻¹ would lower the space group to P6_3/m.", "The remaining notes are on the crystal's structure and ground state.", "The crystal lies 47 meV per atom above another structure of this formula, one from the Materials Project in space group I4/mcm."]}, "run_times": {"this_property": ["r²SCAN DFPT Γ-point phonons, permittivity and Born charges with their ground state (30 atoms, 50 k-points, further k-points of its own for the field's response): 2.3 min on 16 vCPUs (AMD EPYC)."]}}